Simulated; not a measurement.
{"formula": "ZnMn2GeO6", "space_group": "R3", "property": "magnetic ordering temperature, exchange couplings and magnons", "method": {"name": "r²SCAN+U (U = 1.7 eV on Mn) fit to collinear orders' energies, with a classical Monte Carlo", "program": "The DFT code and UppASD 6.0.2", "known_error": "On oxides and fluorides with a U it was mostly too low, and came within a quarter of the measured ordering temperature for 7 of 9 in our first test but only 1 of 11 in a second, where it gave 0.1 to 2 times the measured one, and it was far too high for a ferromagnetic iodide."}, "notes": ["The couplings are from the energies of collinear orders, with the relaxed crystal held. 17 runs were made, in cells of up to 20 atoms. The k-meshes have 49 to 98 points.", "The Curie–Weiss temperature is much rougher than an ordering temperature, and can have the wrong sign where couplings compete.", "A coupling's neighbours are the number of such pairs that an atom of its first site has, on average.", "With a U the couplings and magnons may still be too strong. Classical spins order too low, which can hide that in the temperature.", "An element's sites are numbered as they come in the structure.", "The remaining notes are on the crystal's structure and ground state.", "In our tests on oxides, the gap in r²SCAN with a U missed measured ones by 0.5 eV on average, and was about as often too wide as too narrow.", "r²SCAN+U can choose the wrong magnetic order, or give one to a crystal that really has none."], "caution": "Some of these results are doubtful; see the notes after them.", "structure": {"cell": {"a": 5.006, "c": 14.034}, "sites": [["Zn", "3a", 0, 0, 0], ["Mn", "3a", 0, 0, 0.2114], ["Mn", "3a", 0, 0, 0.7312], ["Ge", "3a", 0, 0, 0.5273], ["O", "9b", 0.0116, 0.3789, 0.7954], ["O", "9b", 0.043, 0.6917, 0.2806]], "relaxed_in": "r²SCAN+U (U = 1.7 eV on Mn)", "starting_structure": "a calculated one from the Alexandria database"}, "values": {"curie_temperature_K": 88, "mean_field_temperature_K": 144, "curie_weiss_temperature_K": 127, "model_keeps_the_order": true, "magnon_bandwidth_meV": 40, "spin_wave_stiffness_meV_Å2": 32, "exchange_stiffness_pJ_per_m": 1.0, "mean_spins_with_what_they_induce_μB": {"Mn1": 3.0, "Mn2": 5.0}, "chief_couplings": [{"pair": "Mn1–Mn2", "distance_Å": 3.55, "neighbours": 3, "J_meV": 0.47}, {"pair": "Mn1–Mn2", "distance_Å": 3.9, "neighbours": 3, "J_meV": 11.2}, {"pair": "Mn1–Mn2", "distance_Å": 6.14, "neighbours": 3, "J_meV": 0.8}, {"pair": "Mn2–Mn2", "distance_Å": 5.5, "neighbours": 6, "J_meV": 0.45}, {"pair": "Mn2–Mn2", "distance_Å": 7.44, "neighbours": 6, "J_meV": -0.43}]}, "ground_state": {"method": "r²SCAN+U", "program": "dft", "energy_above_hull_meV_per_atom": 43, "magnetic_order": "ferromagnetic"}, "notes_on_the_results": {"notes": ["They are fitted to E = −Σ J e·e over pairs of unit vectors, so a positive J favours parallel spins. There are 10 couplings, out to 7.4 Å, which take in those of longer bonds. Of the couplings, 5 are too small to tell from none, and taken as none. The fit has no separate term for 2 bonds within that reach, the shortest at 6.74 Å, so their couplings are either missing or taken in by others. The fit misses the energies by 0.42 meV per spin, where those energies span 37 meV per spin. With only 7 of the couplings it misses by 0.57, so the others may be standing in for something else, and the results are rough.", "All of one atom's couplings add up to: Mn1 +37.3, Mn2 +37.4 meV.", "In the model this order is stable against every small turn, so no spiral, canting or other order lies lower.", "The magnons are from linear spin-wave theory without anisotropy. Their stiffness is the geometric mean of three principal values that run from 19 to 42 meV Å².", "With the same couplings, quantum spins that all had one S would have mean-field and Curie–Weiss temperatures (S + 1)/S times as large as these classical ones. But the model's moments differ in size, and if the real spins do too, no such factor holds.", "The remaining notes are on the crystal's structure and ground state.", "The gap depends on the magnetic order: on the k-points of the final runs in r²SCAN+U, an order with opposed spins at +0.6 meV per Mn has a gap about 0.4 eV wider than the given order's."]}, "run_times": {"this_property": ["r²SCAN+U single point, 7 runs (spin-polarised): from 10 s (10 atoms, 98 k-points) to 19 s (20 atoms, 49 k-points) on 4 vCPUs (AMD EPYC), summing to 1.7 min.", "r²SCAN+U single point, 10 runs (20 atoms, spin-polarised): from 12 s (54 k-points) to 17 s (60 k-points) on 16 vCPUs (AMD EPYC), summing to 2.3 min.", "UppASD, classical Heisenberg Monte Carlo temperature scan with the model's ground state and spin waves (2 spins and 15 couplings per cell, supercells of some thousands of spins): 23 s on 16 vCPUs (AMD EPYC).", "Together these used 50 vCPU-minutes."]}}